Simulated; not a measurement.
{"material": "amorphous Sn₄₉In₃₅Ge₁₆ oxide", "nominal_atomic_percent": {"Ge": 5.66, "In": 12.39, "O": 64.6, "Sn": 17.35}, "how_its_cells_were_made": "The learned potential PET-MAD-S 1.6 cooled 6 melts of about 98 atoms (starting temperature 3500 to 4000 K) at 77 to 89 K/ps, with its pressure corrected to DFT's, to 45% of their starting temperature, and then to 300 K in a few ps. VASP, in r²SCAN+rVV10 without spin, then relaxed each glass's atoms and volume at 0 K. Springs kept the hot anions from pairing. So fast a quench leaves more disorder than a real glass has, and the composition may really crystallise or unmix.", "cell": "Number 4 of 6. One cell's values scatter about the glass's.", "atoms_in_the_cell": {"Ge": 5, "In": 12, "O": 62, "Sn": 17}, "structure": {"method": "A learned potential's quench, last relaxed in r²SCAN+rVV10 by our DFT code.", "cubic_cell_side_angstrom": 10.679, "positions_angstrom": {"Ge": [[9.03, 5.67, 8.36], [6.54, 7.27, 3.42], [3.74, 2.31, 3.06], [7.45, 2.59, 1.01], [7.05, 0.54, 6.39]], "In": [[9.27, 8.14, 3.23], [5.57, 5.77, 8.75], [1.88, 5.65, 1.16], [3.61, 7.89, 3.74], [7.43, 3.01, 8.07], [0.55, 2.92, 3.23], [9.76, 0.29, 8.88], [4.07, 2.95, 10.58], [0.19, 3.12, 10.26], [1.9, 5.09, 8.36], [4.78, 8.57, 0.79], [3.04, 10.66, 4.79]], "O": [[3.95, 2.07, 8.71], [8.79, 0.61, 6.8], [8.77, 3.7, 6.42], [5.53, 9.15, 9.5], [6.12, 7.16, 7.33], [6.2, 2.04, 6.13], [0.17, 4.53, 1.23], [5.44, 8.77, 3.15], [6.57, 9.59, 7.0], [8.85, 7.32, 8.85], [10.04, 10.08, 3.64], [3.59, 6.79, 1.72], [1.2, 1.07, 10.02], [4.02, 3.44, 4.67], [10.53, 1.88, 5.02], [4.77, 0.99, 3.67], [0.57, 4.49, 5.71], [6.87, 1.03, 8.34], [0.51, 0.69, 7.29], [10.48, 4.86, 8.77], [10.41, 6.83, 4.43], [1.32, 7.04, 7.66], [1.31, 9.56, 5.45], [3.25, 4.65, 6.84], [6.97, 4.23, 1.82], [5.21, 6.14, 3.78], [2.25, 4.22, 10.27], [8.44, 9.57, 9.73], [9.51, 2.38, 8.67], [8.79, 6.21, 6.63], [9.69, 8.78, 6.34], [1.06, 7.05, 10.44], [7.63, 4.92, 9.03], [7.67, 1.59, 2.51], [0.23, 1.5, 1.74], [6.37, 7.05, 1.53], [7.94, 9.46, 2.18], [2.21, 1.75, 3.75], [5.65, 4.03, 7.69], [1.91, 4.58, 3.12], [3.19, 1.54, 1.34], [2.4, 6.79, 4.98], [4.91, 5.0, 10.52], [7.52, 8.03, 4.71], [9.37, 7.04, 1.31], [3.19, 1.29, 6.39], [1.44, 2.99, 8.01], [10.65, 9.6, 1.09], [8.07, 6.09, 3.4], [7.39, 0.04, 4.73], [9.44, 3.97, 3.41], [6.12, 2.2, 10.62], [8.42, 1.06, 0.21], [3.8, 7.2, 8.72], [2.87, 9.3, 0.18], [4.29, 3.62, 2.0], [4.14, 8.97, 5.63], [2.64, 9.65, 2.91], [8.83, 3.53, 0.4], [3.01, 9.77, 8.11], [0.32, 9.22, 9.06], [5.71, 10.45, 1.1]], "Sn": [[2.1, 8.31, 9.22], [9.29, 0.28, 1.91], [10.51, 2.75, 6.85], [2.3, 1.04, 8.23], [6.39, 10.63, 3.04], [9.33, 5.12, 5.0], [7.85, 8.04, 6.73], [1.82, 0.03, 1.24], [6.75, 0.04, 10.06], [2.52, 4.8, 4.99], [10.24, 10.63, 5.53], [0.8, 7.71, 5.9], [8.91, 5.07, 1.74], [5.25, 5.36, 1.79], [9.89, 8.19, 10.4], [4.74, 8.72, 7.57], [4.42, 2.86, 6.68]]}}, "density": {"method": "The volume that VASP's r²SCAN+rVV10 gave after the learned potential's quench.", "known_error": "It was 4% from the measured density (root mean square) in 45 oxide glasses and dense films.", "g_per_cm3": 6.48}, "thermal_conductivity": {"method": "Calculated by the harmonic theory of Allen and Feldman, in r²SCAN+rVV10 without spin, by our plane-wave PAW DFT code. That relaxed the cell's atoms again at its volume, to 0.003 eV/Å, and found its force constants by perturbation theory, at 500 eV and Γ. They were interpolated to 4×4×4 wavevectors, with the long-ranged forces of the Born charges. A mode's diffusivity sums its couplings to the others by the heat flux, and we gave that sum's delta function a Gaussian's standard deviation of 1.1 meV, which is four spacings of the lower half of the modes. The modes have Bose–Einstein statistics, and the structure is frozen at every temperature. Anharmonicity, the long free paths of sound waves, any electrons' heat and a film's interfaces are left out.", "known_error": "It usually reads low, and it failed its check on films. For about 55 bulk oxide glasses at room temperature, it gave a median 0.8 of the measured value, and 0.65 to 1.1 for eight in ten. About a quarter of those were measured as diffusivities, which we multiplied by our own heat capacities. For 19 oxide and nitride films the median was 0.8 too, but that range was 0.5 to 1.6, and it predicted the changes between one laboratory's films no better than assuming none. In–Zn and In–Ga–Zn oxides read 0.45 to 0.75, and no oxide of Hf or Zr could be checked. Other temperatures are nearly unchecked, and the cold values can be much lower still, as Si₃N₄'s was at 100 K.", "at_300_k_w_per_m_k": 0.844, "along_x_y_and_z_at_300_k_w_per_m_k": [0.816, 0.909, 0.806], "by_temperature_w_per_m_k": {"100 K": 0.455, "150 K": 0.61, "200 K": 0.717, "250 K": 0.792, "300 K": 0.844, "400 K": 0.907, "500 K": 0.941, "600 K": 0.962}}, "dielectric_response": {"method": "Perturbation theory in r²SCAN+rVV10 by our DFT code, on a shifted 2×2×2 mesh, with the ions' part from the harmonic modes at Γ. One soft mode can dominate that part in a cell.", "known_error": "These weren't themselves checked against measurements. In 356 oxide cells both constants were a median 2% above those of a method in VASP, whose static constant erred by about 25% against measured oxides. That one was 1.6 to 1.8 times too high for five of nine films with much La or Zr, and only 0.4 to 0.6 of the four highest measured constants, those of Nb₂O₅, SrTa₂O₆, LaLuO₃ and a bismuth borate.", "electronic_dielectric_constant": 4.26, "static_dielectric_constant": 14.5, "mean_born_charges_e": {"Ge": 3.66, "In": 3.4, "O": -2.08, "Sn": 4.11}}, "run_times": ["r²SCAN+rVV10 relaxation, perturbation theory with a field and Allen–Feldman sums in our DFT code (96 atoms): 589 s on 16 vCPUs (AMD EPYC)."]}